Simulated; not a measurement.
{"formula": "BaSrRhO4", "space_group": "I4mm", "property": "magnetic moments under pressure", "method": {"name": "r²SCAN, from cells of slightly less and more volume with the shape and atoms relaxed, at 0 K", "program": "dft", "known_error": "In our tests of r²SCAN on three strongly magnetic metals, the net moment's fall with pressure was within 12% of the measured one in two of them, but three times too small in YFe₂, and in 29 crystals whose d ln m/d ln V was 1 or more, another meta-GGA found no magnetic order in half, and typically differed by a factor of two in the rest."}, "notes": ["The remaining notes are on the crystal's structure and ground state.", "Without a U, r²SCAN can turn an insulating oxide or halide with moments into a metal.", "r²SCAN can give a metal moments that are too large, or that the real one lacks, and can choose the wrong order."], "caution": "Some of these results are doubtful; see the notes after them.", "values": {"log_moment_slope_with_log_volume": null, "hydrostatic_bulk_modulus_GPa": 128}, "structure": {"cell": {"a": 3.945, "c": 13.002}, "sites": [["Ba", "2a", 0, 0, 0], ["Sr", "2a", 0, 0, 0.2898], ["Rh", "2a", 0, 0, 0.6474], ["O", "2a", 0, 0, 0.4875], ["O", "2a", 0, 0, 0.8039], ["O", "4b", 0, 0.5, 0.1552]], "relaxed_in": "r²SCAN", "starting_structure": "a calculated one from the Alexandria database"}, "ground_state": {"method": "r²SCAN", "program": "dft", "energy_above_hull_meV_per_atom": 32, "magnetic_order": "ferromagnetic", "kind_of_order_is_decided_in_this_method": false}, "notes_on_the_results": {"notes": ["With 2% less and more volume (steps of 0.02 in ln V), and the shape and atoms relaxed, in the same magnetic order, the pressure changes by +2.68 and −2.42 GPa, which is a bulk modulus of 128 GPa. Each 1% of volume changes a by 0.30% and c by 0.41%.", "The integral of the spin density's size, which is 0.17 μB per atom, changes by −1.80% when squeezed and by +0.17% when stretched. Those make no single slope, as where the spin state changes. The squeezed side alone gives a d ln m/d ln V of 0.90 and the stretched side 0.08, and neither counts as a result.", "The remaining notes are on the crystal's structure and ground state.", "The magnetic order is undecided, since the lowest states are too close to rank with confidence.", "The ground state leaves out spin–orbit coupling, which is strong on Rh, and can change or remove the moments, and with them the order and any gap."]}, "run_times": {"this_property": ["r²SCAN relaxation in a fixed cell, 5 runs (7 atoms, 972 k-points, spin-polarised): from 15 s (4 steps) to 42 s (5 steps) on 16 vCPUs, summing to 2.0 min."]}}